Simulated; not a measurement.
{"formula": "CaB2S3O13", "space_group": "P2_1/m", "property": "spin–orbit splittings at the band edges", "method": {"name": "r²SCAN with spin–orbit coupling", "program": "dft", "known_error": "In our tests on 11 semiconductors with no atom heavier than tellurium, r²SCAN's split-off energies were typically 5% under the measured ones (in Carrier and Wei, arXiv:cond-mat/0403409), while its gaps are usually too narrow, and its spin splittings have had only one test against measurement (Sakano et al., arXiv:1205.3005)."}, "notes": ["The bands, and so the gap, were made self-consistent with spin–orbit coupling, with no atom moved.", "The crystal has an inversion, which with time reversal keeps every level twofold, so no band's spins are split.", "Coordinates of k are in the reciprocal axes of the conventional cell.", "The remaining notes are on the crystal's structure and ground state.", "The gap in r²SCAN is typically 20 to 30% too narrow, by our tests."], "structure": {"cell": {"a": 4.422, "b": 11.811, "c": 8.576, "beta": 106.45}, "sites": [["Ca", "2e", 0.2092, 0.25, 0.0853], ["B", "4f", 0.1314, 0.1449, 0.6682], ["S", "2e", 0.7895, 0.25, 0.399], ["S", "4f", 0.2931, 0.556, 0.1908], ["O", "2e", 0.1374, 0.25, 0.7479], ["O", "2e", 0.46, 0.25, 0.3888], ["O", "2e", 0.8328, 0.25, 0.2377], ["O", "4f", -0.0042, 0.0526, 0.7457], ["O", "4f", 0.0461, 0.6475, 0.5075], ["O", "4f", 0.2428, 0.6335, 0.0559], ["O", "4f", 0.3585, 0.0587, 0.1558], ["O", "4f", 0.4485, 0.1011, 0.6648]], "relaxed_in": "r²SCAN", "starting_structure": "a guess, made by putting other elements into another crystal's structure, and relaxing or resizing it with learned potentials"}, "values": {"r²SCAN_gap_without_the_coupling_eV": 7.3, "r²SCAN_gap_with_the_coupling_eV": 7.3, "valence_top_at": "zone-boundary point k = (0.5, 0, −0.5)", "conduction_bottom_at": "Γ", "valence_spin_splitting_meV": 0, "valence_spin_splitting_coefficient_α_eV_Å": 0, "conduction_spin_splitting_meV": 0, "conduction_spin_splitting_coefficient_α_eV_Å": 0}, "ground_state": {"method": "r²SCAN", "program": "dft", "energy_above_hull_meV_per_atom": 0, "magnetic_order": "none"}, "notes_on_the_results": {"notes": ["Without the coupling, neither edge is a threefold level that lies clear of the other bands, so no split-off energy is given."]}, "run_times": {"this_property": ["r²SCAN+SOC single point with band energies (38 atoms, 20 k-points, with a search for the band edges over many further k-points): 42 s on 16 vCPUs (AMD EPYC)."]}}